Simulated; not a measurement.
{"material": "amorphous Zr₀.₆Tm₀.₄O₁.₈ on 4H-SiC", "family": "amorphous insulators on GaN and silicon carbide", "design": {"channel": "4H-SiC", "host": "Zr", "guest": "Tm", "share": 0.4, "nitrogen": 0}, "what": "one periodic stack of amorphous Zr₀.₆Tm₀.₄O₁.₈ and 4H-SiC(0001), with two interfaces", "formula": "Tm14Zr21C120H24O75Si120", "method": "Quenched from the melt with the learned potential PET-MAD, and partly relaxed in r²SCAN (our DFT code) with the channel's inner planes held. The barriers use this stack's line-up, HSE06 edges for the channel, and dielectric-dependent PBE0 edges for the vibrating glass. The channel is two mirrored halves, whose backs are capped with hydrogen and face each other across a gap.", "check_against_measurements": {"summary": "Barriers for holes were compared with 18 photoemission values from three groups, mostly of simple oxides on GaN. A change of insulator within one group's values was 0.63 eV off, against 1.03 eV for predicting no change, but among the metal oxides alone it was hardly better than predicting no change. Barriers for electrons failed the same check (1.6 eV off, no better than no change), and oxynitrides, the interface's own dipole and the other properties are unchecked.", "properties": {"barrier for holes": {"bar": "missed, with an error in a change of 0.63 eV, where 0.5 was allowed and predicting no change gives 1.03", "least_change_taken_as_resolved": "0.65 eV"}}, "failed": {"barrier for electrons": "an error in a change of 1.63 eV, against a bar of 0.50 and 1.60 for predicting no change"}}, "known_limit": "Against 12 measured cases on GaN and SiC, ten of this method's conduction edges were within about 0.8 eV, as often high as low. MgO's was about 3 eV too low, and that of an oxide of Al and Ti 1.5 eV too high. So a change in the barrier for electrons between insulators was no better than predicting none. Where our DFT code holds a lanthanide's 4f shell in the core, it uses pslibrary's PAW files with an added f projector. That projector was set by agreement with VASP, so a repeat in VASP isn't wholly independent.", "caveats": ["The learned potential treated Tm as Lu. DFT has Tm with its 4f shell in the core, so the edges leave out any 4f levels.", "By our own rule, a cell is partly crystallised if its cations' strongest Bragg peak is over half a perfect crystal's. Glassy ones have 0.15 to 0.4 of it, and some lie between.", "The hybrid's gaps of these glasses can miss those of real films by about 2 eV either way. Silica's is 9.9 eV against a measured 8.9 (Afanas'ev and Stesmans, 2000), and MgO's barriers on GaN are 2.3 eV for holes and 0.1 for electrons, against a measured 1.2 and 2.8 (Supardan and colleagues, 2019)."], "quench_ps": 13.8, "partly_crystallised": false, "strongest_bragg_peak_of_the_cations": 0.332, "barriers_ev": {"electrons": 0.529, "holes": 2.269}, "r2scan_gap_at_one_k_point_ev": 2.731, "largest_force_left_ev_angstrom": 0.063, "structure_from_learned_potential": {"lattice_angstrom": [[9.228, 5.328, 0.0], [-9.228, 5.328, 0.0], [0.0, 0.0, 44.483]], "sites_fractional": [["Si", 0.0032, 0.4987, 0.6167], ["Si", 0.1686, 0.8357, 0.616], ["Si", 0.0044, 0.0038, 0.6155], ["Si", 0.168, 0.3361, 0.6163], ["Si", 0.3382, 0.6716, 0.6165], ["Si", 0.3347, 0.1678, 0.6172], ["Si", 0.499, 0.4987, 0.6159], ["Si", 0.6694, 0.8364, 0.6165], ["Si", 0.5023, 0.0042, 0.6158], ["Si", 0.6703, 0.3382, 0.6167], ["Si", 0.836, 0.6723, 0.6157], ["Si", 0.8353, 0.1673, 0.6162], ["C", 0.1692, 0.6677, 0.6029], ["C", 0.335, 0.0026, 0.602], ["C", 0.1708, 0.1713, 0.6022], ["C", 0.3346, 0.5027, 0.6022], ["C", 0.5033, 0.8368, 0.602], ["C", 0.5016, 0.3339, 0.6023], ["C", 0.6664, 0.6675, 0.6026], ["C", 0.8351, 0.001, 0.6021], ["C", 0.6697, 0.1708, 0.6025], ["C", 0.8375, 0.5041, 0.6028], ["C", 0.002, 0.8356, 0.6014], ["C", 0.0016, 0.3336, 0.6017], ["Si", 0.167, 0.6667, 0.5599], ["Si", 0.3335, 0.0007, 0.5596], ["Si", 0.1676, 0.1677, 0.5597], ["Si", 0.3333, 0.5004, 0.5596], ["Si", 0.5005, 0.8338, 0.5596], ["Si", 0.5, 0.333, 0.5597], ["Si", 0.6664, 0.6668, 0.5597], ["Si", 0.8334, 0.0, 0.5596], ["Si", 0.6671, 0.1676, 0.5598], ["Si", 0.8341, 0.5007, 0.5598], ["Si", 0.0002, 0.8336, 0.5593], ["Si", 0.0003, 0.3333, 0.5595], ["C", 0.1667, 0.5, 0.5454], ["C", 0.3333, 0.8333, 0.5454], ["C", 0.1667, 1.0, 0.5454], ["C", 0.3333, 0.3333, 0.5454], ["C", 0.5, 0.6667, 0.5454], ["C", 0.5, 0.1667, 0.5454], ["C", 0.6667, 0.5, 0.5454], ["C", 0.8333, 0.8333, 0.5454], ["C", 0.6667, 1.0, 0.5454], ["C", 0.8333, 0.3333, 0.5454], ["C", 0.0, 0.6667, 0.5454], ["C", 0.0, 0.1667, 0.5454], ["Si", 0.1667, 0.5, 0.5029], ["Si", 0.3333, 0.8333, 0.5029], ["Si", 0.1667, 1.0, 0.5029], ["Si", 0.3333, 0.3333, 0.5029], ["Si", 0.5, 0.6667, 0.5029], ["Si", 0.5, 0.1667, 0.5029], ["Si", 0.6667, 0.5, 0.5029], ["Si", 0.8333, 0.8333, 0.5029], ["Si", 0.6667, 1.0, 0.5029], ["Si", 0.8333, 0.3333, 0.5029], ["Si", 0.0, 0.6667, 0.5029], ["Si", 0.0, 0.1667, 0.5029], ["C", 0.1667, 0.6667, 0.4887], ["C", 0.3333, 0.0, 0.4887], ["C", 0.1667, 0.1667, 0.4887], ["C", 0.3333, 0.5, 0.4887], ["C", 0.5, 0.8333, 0.4887], ["C", 0.5, 0.3333, 0.4887], ["C", 0.6667, 0.6667, 0.4887], ["C", 0.8333, 0.0, 0.4887], ["C", 0.6667, 0.1667, 0.4887], ["C", 0.8333, 0.5, 0.4887], ["C", 0.0, 0.8333, 0.4887], ["C", 0.0, 0.3333, 0.4887], ["Si", 0.1667, 0.6667, 0.4462], ["Si", 0.3333, 0.0, 0.4462], ["Si", 0.1667, 0.1667, 0.4462], ["Si", 0.3333, 0.5, 0.4462], ["Si", 0.5, 0.8333, 0.4462], ["Si", 0.5, 0.3333, 0.4462], ["Si", 0.6667, 0.6667, 0.4462], ["Si", 0.8333, 0.0, 0.4462], ["Si", 0.6667, 0.1667, 0.4462], ["Si", 0.8333, 0.5, 0.4462], ["Si", 0.0, 0.8333, 0.4462], ["Si", 0.0, 0.3333, 0.4462], ["C", 1.0, 0.5, 0.4322], ["C", 0.1667, 0.8333, 0.4322], ["C", 0.0, 0.0, 0.4322], ["C", 0.1667, 0.3333, 0.4322], ["C", 0.3333, 0.6667, 0.4322], ["C", 0.3333, 0.1667, 0.4322], ["C", 0.5, 0.5, 0.4322], ["C", 0.6667, 0.8333, 0.4322], ["C", 0.5, 1.0, 0.4322], ["C", 0.6667, 0.3333, 0.4322], ["C", 0.8333, 0.6667, 0.4322], ["C", 0.8333, 0.1667, 0.4322], ["Si", 1.0, 0.5, 0.3896], ["Si", 0.1667, 0.8333, 0.3896], ["Si", 0.0, 0.0, 0.3896], ["Si", 0.1667, 0.3333, 0.3896], ["Si", 0.3333, 0.6667, 0.3896], ["Si", 0.3333, 0.1667, 0.3896], ["Si", 0.5, 0.5, 0.3896], ["Si", 0.6667, 0.8333, 0.3896], ["Si", 0.5, 1.0, 0.3896], ["Si", 0.6667, 0.3333, 0.3896], ["Si", 0.8333, 0.6667, 0.3896], ["Si", 0.8333, 0.1667, 0.3896], ["C", 0.1667, 0.6667, 0.3755], ["C", 0.3333, 0.0, 0.3755], ["C", 0.1667, 0.1667, 0.3755], ["C", 0.3333, 0.5, 0.3755], ["C", 0.5, 0.8333, 0.3755], ["C", 0.5, 0.3333, 0.3755], ["C", 0.6667, 0.6667, 0.3755], ["C", 0.8333, 0.0, 0.3755], ["C", 0.6667, 0.1667, 0.3755], ["C", 0.8333, 0.5, 0.3755], ["C", 0.0, 0.8333, 0.3755], ["C", 0.0, 0.3333, 0.3755], ["H", 0.1667, 0.6667, 0.3514], ["H", 0.3333, 0.0, 0.3514], ["H", 0.1667, 0.1667, 0.3514], ["H", 0.3333, 0.5, 0.3514], ["H", 0.5, 0.8333, 0.3514], ["H", 0.5, 0.3333, 0.3514], ["H", 0.6667, 0.6667, 0.3514], ["H", 0.8333, 0.0, 0.3514], ["H", 0.6667, 0.1667, 0.3514], ["H", 0.8333, 0.5, 0.3514], ["H", 0.0, 0.8333, 0.3514], ["H", 0.0, 0.3333, 0.3514], ["Si", 0.9961, 0.4961, 0.9994], ["Si", 0.1638, 0.8247, 0.9999], ["Si", 0.9994, 0.9987, 0.0002], ["Si", 0.1586, 0.3265, 0.0014], ["Si", 0.332, 0.6586, 0.9988], ["Si", 0.3313, 0.1731, 0.9999], ["Si", 0.5077, 0.5023, 0.9999], ["Si", 0.6722, 0.834, 0.9975], ["Si", 0.4939, 0.9965, 0.9995], ["Si", 0.6655, 0.3307, 0.9985], ["Si", 0.8338, 0.667, 0.9993], ["Si", 0.8252, 0.1608, 0.9997], ["C", 0.1656, 0.6602, 0.0137], ["C", 0.3282, 0.9989, 0.0128], ["C", 0.1637, 0.1647, 0.0151], ["C", 0.3329, 0.4944, 0.0134], ["C", 0.4993, 0.8298, 0.0117], ["C", 0.5022, 0.3331, 0.0139], ["C", 0.6701, 0.6692, 0.0139], ["C", 0.8327, 0.9997, 0.014], ["C", 0.6613, 0.1633, 0.0137], ["C", 0.8316, 0.4984, 0.013], ["C", 0.0001, 0.8308, 0.0137], ["C", 0.9932, 0.3298, 0.0138], ["Si", 0.1664, 0.6653, 0.0564], ["Si", 0.3322, 1.0, 0.0561], ["Si", 0.1662, 0.1663, 0.057], ["Si", 0.3335, 0.4992, 0.0563], ["Si", 0.5002, 0.8326, 0.0556], ["Si", 0.5007, 0.3333, 0.0564], ["Si", 0.6676, 0.6676, 0.0564], ["Si", 0.833, 0.9999, 0.0564], ["Si", 0.6656, 0.1661, 0.0564], ["Si", 0.8329, 0.4998, 0.0562], ["Si", 0.9999, 0.8328, 0.0564], ["Si", 0.9985, 0.3327, 0.0566], ["C", 0.1667, 0.5, 0.0706], ["C", 0.3333, 0.8333, 0.0706], ["C", 0.1667, 1.0, 0.0706], ["C", 0.3333, 0.3333, 0.0706], ["C", 0.5, 0.6667, 0.0706], ["C", 0.5, 0.1667, 0.0706], ["C", 0.6667, 0.5, 0.0706], ["C", 0.8333, 0.8333, 0.0706], ["C", 0.6667, 1.0, 0.0706], ["C", 0.8333, 0.3333, 0.0706], ["C", 0.0, 0.6667, 0.0706], ["C", 0.0, 0.1667, 0.0706], ["Si", 0.1667, 0.5, 0.1132], ["Si", 0.3333, 0.8333, 0.1132], ["Si", 0.1667, 1.0, 0.1132], ["Si", 0.3333, 0.3333, 0.1132], ["Si", 0.5, 0.6667, 0.1132], ["Si", 0.5, 0.1667, 0.1132], ["Si", 0.6667, 0.5, 0.1132], ["Si", 0.8333, 0.8333, 0.1132], ["Si", 0.6667, 1.0, 0.1132], ["Si", 0.8333, 0.3333, 0.1132], ["Si", 0.0, 0.6667, 0.1132], ["Si", 0.0, 0.1667, 0.1132], ["C", 0.1667, 0.6667, 0.1274], ["C", 0.3333, 0.0, 0.1274], ["C", 0.1667, 0.1667, 0.1274], ["C", 0.3333, 0.5, 0.1274], ["C", 0.5, 0.8333, 0.1274], ["C", 0.5, 0.3333, 0.1274], ["C", 0.6667, 0.6667, 0.1274], ["C", 0.8333, 0.0, 0.1274], ["C", 0.6667, 0.1667, 0.1274], ["C", 0.8333, 0.5, 0.1274], ["C", 0.0, 0.8333, 0.1274], ["C", 0.0, 0.3333, 0.1274], ["Si", 0.1667, 0.6667, 0.1698], ["Si", 0.3333, 0.0, 0.1698], ["Si", 0.1667, 0.1667, 0.1698], ["Si", 0.3333, 0.5, 0.1698], ["Si", 0.5, 0.8333, 0.1698], ["Si", 0.5, 0.3333, 0.1698], ["Si", 0.6667, 0.6667, 0.1698], ["Si", 0.8333, 0.0, 0.1698], ["Si", 0.6667, 0.1667, 0.1698], ["Si", 0.8333, 0.5, 0.1698], ["Si", 0.0, 0.8333, 0.1698], ["Si", 0.0, 0.3333, 0.1698], ["C", 1.0, 0.5, 0.1838], ["C", 0.1667, 0.8333, 0.1838], ["C", 0.0, 0.0, 0.1838], ["C", 0.1667, 0.3333, 0.1838], ["C", 0.3333, 0.6667, 0.1838], ["C", 0.3333, 0.1667, 0.1838], ["C", 0.5, 0.5, 0.1838], ["C", 0.6667, 0.8333, 0.1838], ["C", 0.5, 1.0, 0.1838], ["C", 0.6667, 0.3333, 0.1838], ["C", 0.8333, 0.6667, 0.1838], ["C", 0.8333, 0.1667, 0.1838], ["Si", 1.0, 0.5, 0.2264], ["Si", 0.1667, 0.8333, 0.2264], ["Si", 0.0, 0.0, 0.2264], ["Si", 0.1667, 0.3333, 0.2264], ["Si", 0.3333, 0.6667, 0.2264], ["Si", 0.3333, 0.1667, 0.2264], ["Si", 0.5, 0.5, 0.2264], ["Si", 0.6667, 0.8333, 0.2264], ["Si", 0.5, 1.0, 0.2264], ["Si", 0.6667, 0.3333, 0.2264], ["Si", 0.8333, 0.6667, 0.2264], ["Si", 0.8333, 0.1667, 0.2264], ["C", 0.1667, 0.6667, 0.2406], ["C", 0.3333, 0.0, 0.2406], ["C", 0.1667, 0.1667, 0.2406], ["C", 0.3333, 0.5, 0.2406], ["C", 0.5, 0.8333, 0.2406], ["C", 0.5, 0.3333, 0.2406], ["C", 0.6667, 0.6667, 0.2406], ["C", 0.8333, 0.0, 0.2406], ["C", 0.6667, 0.1667, 0.2406], ["C", 0.8333, 0.5, 0.2406], ["C", 0.0, 0.8333, 0.2406], ["C", 0.0, 0.3333, 0.2406], ["H", 0.1667, 0.6667, 0.2646], ["H", 0.3333, 0.0, 0.2646], ["H", 0.1667, 0.1667, 0.2646], ["H", 0.3333, 0.5, 0.2646], ["H", 0.5, 0.8333, 0.2646], ["H", 0.5, 0.3333, 0.2646], ["H", 0.6667, 0.6667, 0.2646], ["H", 0.8333, 0.0, 0.2646], ["H", 0.6667, 0.1667, 0.2646], ["H", 0.8333, 0.5, 0.2646], ["H", 0.0, 0.8333, 0.2646], ["H", 0.0, 0.3333, 0.2646], ["Zr", 0.8658, 0.7589, 0.8094], ["Zr", 0.3848, 0.819, 0.8679], ["O", 0.6719, 0.3532, 0.6537], ["O", 0.7149, 0.7817, 0.8393], ["O", 0.6998, 0.8424, 0.9613], ["O", 0.9359, 0.904, 0.7744], ["O", 0.082, 0.9517, 0.9118], ["O", 0.3542, 0.678, 0.6538], ["O", 0.8396, 0.6689, 0.9616], ["O", 0.3015, 0.076, 0.8596], ["O", 0.0181, 0.8976, 0.8373], ["Tm", 0.2653, 0.0048, 0.937], ["O", 0.9891, 0.178, 0.7187], ["Zr", 0.4714, 0.8451, 0.7532], ["O", 0.8833, 0.0547, 0.9069], ["O", 0.8029, 0.1547, 0.8392], ["Tm", 0.7365, 0.9666, 0.8691], ["O", 0.8104, 0.5801, 0.8418], ["O", 0.2301, 0.9729, 0.7787], ["O", 0.7308, 0.7424, 0.736], ["O", 0.1397, 0.3144, 0.9645], ["O", 0.3517, 0.7694, 0.7902], ["Zr", 0.6736, 0.6231, 0.8735], ["O", 0.5825, 0.3706, 0.7602], ["O", 0.4468, 0.1869, 0.8048], ["O", 0.7644, 0.2922, 0.7927], ["O", 0.0109, 0.7383, 0.7053], ["Tm", 0.5254, 0.7195, 0.8088], ["O", 0.5298, 0.0647, 0.7656], ["O", 0.4706, 0.1506, 0.9138], ["Tm", 0.8787, 0.5395, 0.6833], ["O", 0.3166, 0.6339, 0.9617], ["O", 0.8599, 0.3592, 0.7091], ["O", 0.8523, 0.707, 0.9023], ["O", 0.2629, 0.8139, 0.9059], ["O", 0.1688, 0.3497, 0.6538], ["O", 0.6761, 0.5231, 0.7016], ["O", 0.989, 0.5739, 0.9033], ["O", 0.8077, 0.157, 0.9625], ["Zr", 0.737, 0.7412, 0.6883], ["Tm", 0.253, 0.4194, 0.8648], ["O", 0.8355, 0.6831, 0.653], ["O", 0.1346, 0.2482, 0.8319], ["Zr", 0.1055, 0.9386, 0.683], ["O", 0.1684, 0.8427, 0.6523], ["Tm", 0.0597, 0.8342, 0.7499], ["O", 0.9802, 0.6767, 0.7863], ["O", 0.6698, 0.8371, 0.6539], ["O", 0.4961, 0.4447, 0.8482], ["O", 0.5412, 0.9221, 0.8361], ["Tm", 0.7029, 0.2661, 0.7445], ["Zr", 0.8101, 0.5086, 0.9318], ["O", 0.1104, 0.4434, 0.7813], ["Zr", 0.5034, 0.3165, 0.6828], ["Zr", 0.5645, 0.5496, 0.7448], ["O", 0.6577, 0.7698, 0.8974], ["Tm", 0.139, 0.6376, 0.807], ["O", 0.1668, 0.8043, 0.9628], ["O", 0.4385, 0.6231, 0.7603], ["O", 0.3922, 0.3881, 0.7116], ["O", 0.0197, 0.01, 0.6515], ["Zr", 0.372, 0.1472, 0.7547], ["O", 0.001, 0.9957, 0.9638], ["O", 0.3395, 0.1698, 0.6545], ["Tm", 0.3353, 0.4062, 0.9402], ["O", 0.3364, 0.3299, 0.8967], ["Zr", 0.4603, 0.2536, 0.8766], ["O", 0.809, 0.2904, 0.9093], ["Zr", 0.8586, 0.8723, 0.9302], ["O", 0.666, 0.4403, 0.8966], ["O", 0.9998, 0.4826, 0.6536], ["O", 0.6493, 0.6111, 0.7913], ["O", 0.5062, 0.0021, 0.6523], ["O", 0.662, 0.9697, 0.7183], ["Tm", 0.0678, 0.8123, 0.8779], ["O", 0.2652, 0.2543, 0.7688], ["O", 0.2079, 0.776, 0.8463], ["O", 0.9909, 0.4955, 0.961], ["O", 0.6783, 0.3343, 0.961], ["O", 0.1798, 0.463, 0.9098], ["Zr", 0.598, 0.1126, 0.8126], ["O", 0.4839, 0.0013, 0.9626], ["Zr", 0.9797, 0.2959, 0.6845], ["Zr", 0.6271, 0.1161, 0.9296], ["O", 0.95, 0.1654, 0.7729], ["O", 0.3662, 0.8291, 0.7146], ["O", 0.0355, 0.4526, 0.8403], ["O", 0.5156, 0.1957, 0.7149], ["O", 0.4845, 0.4843, 0.653], ["Zr", 0.3375, 0.5093, 0.6828], ["O", 0.3807, 0.6397, 0.8519], ["O", 0.5207, 0.6816, 0.6994], ["O", 0.2138, 0.0304, 0.7212], ["O", 0.9132, 0.9196, 0.7043], ["O", 0.6266, 0.2641, 0.8477], ["Zr", 0.975, 0.2735, 0.8124], ["O", 0.3239, 0.194, 0.9633], ["O", 0.8442, 0.1694, 0.6527], ["O", 0.661, 0.9035, 0.7777], ["Tm", 0.2075, 0.0883, 0.8181], ["Zr", 0.5125, 0.8727, 0.6834], ["Zr", 0.1411, 0.325, 0.7499], ["O", 0.1686, 0.4514, 0.7104], ["Tm", 0.6193, 0.4108, 0.8102], ["O", 0.5699, 0.9745, 0.8952], ["Zr", 0.1686, 0.6352, 0.9327], ["Tm", 0.9767, 0.2566, 0.9302], ["O", 0.5226, 0.5093, 0.9636], ["Zr", 0.8342, 0.9773, 0.7444], ["Tm", 0.8431, 0.4048, 0.8663]]}, "structure_after_r2scan": {"lattice_angstrom": [[9.228, 5.328, 0.0], [-9.228, 5.328, 0.0], [0.0, 0.0, 44.483]], "sites_fractional": [["Si", 0.0035, 0.4981, 0.6165], ["Si", 0.1686, 0.8345, 0.6158], ["Si", 0.0033, 0.0019, 0.6157], ["Si", 0.1679, 0.3355, 0.6165], ["Si", 0.3389, 0.6711, 0.6166], ["Si", 0.3344, 0.166, 0.6173], ["Si", 0.4987, 0.4973, 0.6159], ["Si", 0.6703, 0.8357, 0.6167], ["Si", 0.5026, 0.0032, 0.6161], ["Si", 0.6707, 0.3377, 0.6167], ["Si", 0.8355, 0.6716, 0.6157], ["Si", 0.8354, 0.1666, 0.6164], ["C", 0.1696, 0.667, 0.603], ["C", 0.3353, 0.0016, 0.6022], ["C", 0.1702, 0.17, 0.6027], ["C", 0.3346, 0.5019, 0.6024], ["C", 0.5039, 0.8364, 0.6023], ["C", 0.5013, 0.3326, 0.6025], ["C", 0.6659, 0.6665, 0.6027], ["C", 0.8353, 0.0005, 0.6022], ["C", 0.6698, 0.1701, 0.6027], ["C", 0.8376, 0.5036, 0.6029], ["C", 0.002, 0.8349, 0.6014], ["C", 0.0016, 0.3328, 0.6018], ["Si", 0.1672, 0.6665, 0.5599], ["Si", 0.3337, 0.0006, 0.5597], ["Si", 0.1675, 0.1674, 0.5598], ["Si", 0.3332, 0.5003, 0.5597], ["Si", 0.5007, 0.8337, 0.5597], ["Si", 0.4999, 0.3326, 0.5598], ["Si", 0.6663, 0.6667, 0.5597], ["Si", 0.8334, 0.9999, 0.5597], ["Si", 0.6672, 0.1674, 0.5599], ["Si", 0.8342, 0.5006, 0.5599], ["Si", 0.0002, 0.8334, 0.5594], ["Si", 0.0003, 0.333, 0.5595], ["C", 0.1667, 0.5, 0.5454], ["C", 0.3333, 0.8333, 0.5454], ["C", 0.1667, 1.0, 0.5454], ["C", 0.3333, 0.3333, 0.5454], ["C", 0.5, 0.6667, 0.5454], ["C", 0.5, 0.1667, 0.5454], ["C", 0.6667, 0.5, 0.5454], ["C", 0.8333, 0.8333, 0.5454], ["C", 0.6667, 1.0, 0.5454], ["C", 0.8333, 0.3333, 0.5454], ["C", 0.0, 0.6667, 0.5454], ["C", 0.0, 0.1667, 0.5454], ["Si", 0.1667, 0.5, 0.5029], ["Si", 0.3333, 0.8333, 0.5029], ["Si", 0.1667, 1.0, 0.5029], ["Si", 0.3333, 0.3333, 0.5029], ["Si", 0.5, 0.6667, 0.5029], ["Si", 0.5, 0.1667, 0.5029], ["Si", 0.6667, 0.5, 0.5029], ["Si", 0.8333, 0.8333, 0.5029], ["Si", 0.6667, 1.0, 0.5029], ["Si", 0.8333, 0.3333, 0.5029], ["Si", 0.0, 0.6667, 0.5029], ["Si", 0.0, 0.1667, 0.5029], ["C", 0.1667, 0.6667, 0.4887], ["C", 0.3333, 0.0, 0.4887], ["C", 0.1667, 0.1667, 0.4887], ["C", 0.3333, 0.5, 0.4887], ["C", 0.5, 0.8333, 0.4887], ["C", 0.5, 0.3333, 0.4887], ["C", 0.6667, 0.6667, 0.4887], ["C", 0.8333, 0.0, 0.4887], ["C", 0.6667, 0.1667, 0.4887], ["C", 0.8333, 0.5, 0.4887], ["C", 0.0, 0.8333, 0.4887], ["C", 0.0, 0.3333, 0.4887], ["Si", 0.1667, 0.6667, 0.4462], ["Si", 0.3333, 0.0, 0.4462], ["Si", 0.1667, 0.1667, 0.4462], ["Si", 0.3333, 0.5, 0.4462], ["Si", 0.5, 0.8333, 0.4462], ["Si", 0.5, 0.3333, 0.4462], ["Si", 0.6667, 0.6667, 0.4462], ["Si", 0.8333, 0.0, 0.4462], ["Si", 0.6667, 0.1667, 0.4462], ["Si", 0.8333, 0.5, 0.4462], ["Si", 0.0, 0.8333, 0.4462], ["Si", 0.0, 0.3333, 0.4462], ["C", 1.0, 0.5, 0.4322], ["C", 0.1667, 0.8333, 0.4322], ["C", 0.0, 0.0, 0.4322], ["C", 0.1667, 0.3333, 0.4322], ["C", 0.3333, 0.6667, 0.4322], ["C", 0.3333, 0.1667, 0.4322], ["C", 0.5, 0.5, 0.4322], ["C", 0.6667, 0.8333, 0.4322], ["C", 0.5, 1.0, 0.4322], ["C", 0.6667, 0.3333, 0.4322], ["C", 0.8333, 0.6667, 0.4322], ["C", 0.8333, 0.1667, 0.4322], ["Si", 1.0, 0.5, 0.3896], ["Si", 0.1667, 0.8333, 0.3896], ["Si", 0.0, 0.0, 0.3896], ["Si", 0.1667, 0.3333, 0.3896], ["Si", 0.3333, 0.6667, 0.3896], ["Si", 0.3333, 0.1667, 0.3896], ["Si", 0.5, 0.5, 0.3896], ["Si", 0.6667, 0.8333, 0.3896], ["Si", 0.5, 1.0, 0.3896], ["Si", 0.6667, 0.3333, 0.3896], ["Si", 0.8333, 0.6667, 0.3896], ["Si", 0.8333, 0.1667, 0.3896], ["C", 0.1667, 0.6667, 0.3755], ["C", 0.3333, 0.0, 0.3755], ["C", 0.1667, 0.1667, 0.3755], ["C", 0.3333, 0.5, 0.3755], ["C", 0.5, 0.8333, 0.3755], ["C", 0.5, 0.3333, 0.3755], ["C", 0.6667, 0.6667, 0.3755], ["C", 0.8333, 0.0, 0.3755], ["C", 0.6667, 0.1667, 0.3755], ["C", 0.8333, 0.5, 0.3755], ["C", 0.0, 0.8333, 0.3755], ["C", 0.0, 0.3333, 0.3755], ["H", 0.1667, 0.6667, 0.3514], ["H", 0.3333, 0.0, 0.3514], ["H", 0.1667, 0.1667, 0.3514], ["H", 0.3333, 0.5, 0.3514], ["H", 0.5, 0.8333, 0.3514], ["H", 0.5, 0.3333, 0.3514], ["H", 0.6667, 0.6667, 0.3514], ["H", 0.8333, 0.0, 0.3514], ["H", 0.6667, 0.1667, 0.3514], ["H", 0.8333, 0.5, 0.3514], ["H", 0.0, 0.8333, 0.3514], ["H", 0.0, 0.3333, 0.3514], ["Si", 0.9951, 0.4967, 0.9994], ["Si", 0.1629, 0.8257, 0.0], ["Si", 0.9988, 0.9985, 0.0003], ["Si", 0.1566, 0.3263, 0.0015], ["Si", 0.3306, 0.6593, 0.9987], ["Si", 0.3301, 0.1744, 1.0], ["Si", 0.5063, 0.5027, 1.0], ["Si", 0.671, 0.834, 0.998], ["Si", 0.4931, 0.9974, 0.9996], ["Si", 0.6641, 0.3312, 0.9988], ["Si", 0.8322, 0.6666, 0.9996], ["Si", 0.8239, 0.1614, 0.9999], ["C", 0.1648, 0.6611, 0.0137], ["C", 0.3275, 0.9998, 0.0129], ["C", 0.1623, 0.1648, 0.0152], ["C", 0.3314, 0.4948, 0.0133], ["C", 0.4982, 0.8303, 0.0117], ["C", 0.5011, 0.3338, 0.014], ["C", 0.6685, 0.6689, 0.0142], ["C", 0.8323, 0.0002, 0.014], ["C", 0.6604, 0.1637, 0.0139], ["C", 0.8307, 0.4985, 0.0132], ["C", 0.999, 0.8307, 0.0139], ["C", 0.9921, 0.3303, 0.0139], ["Si", 0.1662, 0.6653, 0.0564], ["Si", 0.332, 0.0003, 0.0561], ["Si", 0.1658, 0.1661, 0.057], ["Si", 0.3332, 0.4991, 0.0562], ["Si", 0.4999, 0.8325, 0.0556], ["Si", 0.5005, 0.3333, 0.0564], ["Si", 0.6673, 0.6674, 0.0564], ["Si", 0.8331, 0.0, 0.0563], ["Si", 0.6653, 0.1662, 0.0564], ["Si", 0.8327, 0.4996, 0.0562], ["Si", 0.9997, 0.8327, 0.0564], ["Si", 0.9982, 0.3327, 0.0566], ["C", 0.1667, 0.5, 0.0706], ["C", 0.3333, 0.8333, 0.0706], ["C", 0.1667, 1.0, 0.0706], ["C", 0.3333, 0.3333, 0.0706], ["C", 0.5, 0.6667, 0.0706], ["C", 0.5, 0.1667, 0.0706], ["C", 0.6667, 0.5, 0.0706], ["C", 0.8333, 0.8333, 0.0706], ["C", 0.6667, 1.0, 0.0706], ["C", 0.8333, 0.3333, 0.0706], ["C", 0.0, 0.6667, 0.0706], ["C", 0.0, 0.1667, 0.0706], ["Si", 0.1667, 0.5, 0.1132], ["Si", 0.3333, 0.8333, 0.1132], ["Si", 0.1667, 1.0, 0.1132], ["Si", 0.3333, 0.3333, 0.1132], ["Si", 0.5, 0.6667, 0.1132], ["Si", 0.5, 0.1667, 0.1132], ["Si", 0.6667, 0.5, 0.1132], ["Si", 0.8333, 0.8333, 0.1132], ["Si", 0.6667, 1.0, 0.1132], ["Si", 0.8333, 0.3333, 0.1132], ["Si", 0.0, 0.6667, 0.1132], ["Si", 0.0, 0.1667, 0.1132], ["C", 0.1667, 0.6667, 0.1274], ["C", 0.3333, 0.0, 0.1274], ["C", 0.1667, 0.1667, 0.1274], ["C", 0.3333, 0.5, 0.1274], ["C", 0.5, 0.8333, 0.1274], ["C", 0.5, 0.3333, 0.1274], ["C", 0.6667, 0.6667, 0.1274], ["C", 0.8333, 0.0, 0.1274], ["C", 0.6667, 0.1667, 0.1274], ["C", 0.8333, 0.5, 0.1274], ["C", 0.0, 0.8333, 0.1274], ["C", 0.0, 0.3333, 0.1274], ["Si", 0.1667, 0.6667, 0.1698], ["Si", 0.3333, 0.0, 0.1698], ["Si", 0.1667, 0.1667, 0.1698], ["Si", 0.3333, 0.5, 0.1698], ["Si", 0.5, 0.8333, 0.1698], ["Si", 0.5, 0.3333, 0.1698], ["Si", 0.6667, 0.6667, 0.1698], ["Si", 0.8333, 0.0, 0.1698], ["Si", 0.6667, 0.1667, 0.1698], ["Si", 0.8333, 0.5, 0.1698], ["Si", 0.0, 0.8333, 0.1698], ["Si", 0.0, 0.3333, 0.1698], ["C", 1.0, 0.5, 0.1838], ["C", 0.1667, 0.8333, 0.1838], ["C", 0.0, 0.0, 0.1838], ["C", 0.1667, 0.3333, 0.1838], ["C", 0.3333, 0.6667, 0.1838], ["C", 0.3333, 0.1667, 0.1838], ["C", 0.5, 0.5, 0.1838], ["C", 0.6667, 0.8333, 0.1838], ["C", 0.5, 1.0, 0.1838], ["C", 0.6667, 0.3333, 0.1838], ["C", 0.8333, 0.6667, 0.1838], ["C", 0.8333, 0.1667, 0.1838], ["Si", 1.0, 0.5, 0.2264], ["Si", 0.1667, 0.8333, 0.2264], ["Si", 0.0, 0.0, 0.2264], ["Si", 0.1667, 0.3333, 0.2264], ["Si", 0.3333, 0.6667, 0.2264], ["Si", 0.3333, 0.1667, 0.2264], ["Si", 0.5, 0.5, 0.2264], ["Si", 0.6667, 0.8333, 0.2264], ["Si", 0.5, 1.0, 0.2264], ["Si", 0.6667, 0.3333, 0.2264], ["Si", 0.8333, 0.6667, 0.2264], ["Si", 0.8333, 0.1667, 0.2264], ["C", 0.1667, 0.6667, 0.2406], ["C", 0.3333, 0.0, 0.2406], ["C", 0.1667, 0.1667, 0.2406], ["C", 0.3333, 0.5, 0.2406], ["C", 0.5, 0.8333, 0.2406], ["C", 0.5, 0.3333, 0.2406], ["C", 0.6667, 0.6667, 0.2406], ["C", 0.8333, 0.0, 0.2406], ["C", 0.6667, 0.1667, 0.2406], ["C", 0.8333, 0.5, 0.2406], ["C", 0.0, 0.8333, 0.2406], ["C", 0.0, 0.3333, 0.2406], ["H", 0.1667, 0.6667, 0.2646], ["H", 0.3333, 0.0, 0.2646], ["H", 0.1667, 0.1667, 0.2646], ["H", 0.3333, 0.5, 0.2646], ["H", 0.5, 0.8333, 0.2646], ["H", 0.5, 0.3333, 0.2646], ["H", 0.6667, 0.6667, 0.2646], ["H", 0.8333, 0.0, 0.2646], ["H", 0.6667, 0.1667, 0.2646], ["H", 0.8333, 0.5, 0.2646], ["H", 0.0, 0.8333, 0.2646], ["H", 0.0, 0.3333, 0.2646], ["Zr", 0.8629, 0.7681, 0.8095], ["Zr", 0.3789, 0.8332, 0.8672], ["O", 0.6737, 0.3541, 0.6539], ["O", 0.7138, 0.7918, 0.8397], ["O", 0.6985, 0.8423, 0.9619], ["O", 0.9409, 0.9263, 0.7771], ["O", 0.0721, 0.95, 0.9106], ["O", 0.3575, 0.6777, 0.654], ["O", 0.8373, 0.6672, 0.9622], ["O", 0.3056, 0.0792, 0.8585], ["O", 0.014, 0.9012, 0.8382], ["Tm", 0.2529, 0.0065, 0.9368], ["O", 0.9885, 0.1829, 0.719], ["Zr", 0.4709, 0.8535, 0.7533], ["O", 0.8771, 0.0589, 0.9079], ["O", 0.8049, 0.1749, 0.8418], ["Tm", 0.7313, 0.9735, 0.8696], ["O", 0.8095, 0.587, 0.8427], ["O", 0.2272, 0.9758, 0.7775], ["O", 0.7426, 0.749, 0.7373], ["O", 0.1362, 0.3149, 0.9646], ["O", 0.3503, 0.7749, 0.7901], ["Zr", 0.6683, 0.6288, 0.8736], ["O", 0.5809, 0.3799, 0.7605], ["O", 0.4416, 0.1944, 0.8042], ["O", 0.7597, 0.3079, 0.7946], ["O", 0.0102, 0.745, 0.704], ["Tm", 0.5232, 0.7262, 0.8088], ["O", 0.5327, 0.0744, 0.766], ["O", 0.4614, 0.1547, 0.9144], ["Tm", 0.8814, 0.5428, 0.6828], ["O", 0.314, 0.6342, 0.9616], ["O", 0.8645, 0.3654, 0.7095], ["O", 0.8411, 0.7059, 0.9034], ["O", 0.2562, 0.8179, 0.9056], ["O", 0.1691, 0.3494, 0.6542], ["O", 0.6817, 0.5296, 0.7019], ["O", 0.9839, 0.5782, 0.9034], ["O", 0.8055, 0.1593, 0.9628], ["Zr", 0.7521, 0.7518, 0.6891], ["Tm", 0.2504, 0.4299, 0.8643], ["O", 0.8341, 0.6824, 0.6529], ["O", 0.1309, 0.2516, 0.8319], ["Zr", 0.1185, 0.9482, 0.6818], ["O", 0.1688, 0.8397, 0.6522], ["Tm", 0.0472, 0.8462, 0.7483], ["O", 0.9743, 0.6867, 0.7853], ["O", 0.6735, 0.8375, 0.6543], ["O", 0.4896, 0.4546, 0.8488], ["O", 0.5418, 0.9356, 0.8359], ["Tm", 0.7072, 0.2783, 0.7454], ["Zr", 0.8028, 0.5093, 0.9317], ["O", 0.1109, 0.451, 0.7823], ["Zr", 0.5053, 0.3179, 0.6825], ["Zr", 0.5665, 0.5584, 0.7438], ["O", 0.6519, 0.7747, 0.8976], ["Tm", 0.1346, 0.6461, 0.8059], ["O", 0.1654, 0.8071, 0.9629], ["O", 0.4412, 0.6312, 0.7601], ["O", 0.3957, 0.3896, 0.7114], ["O", 0.0119, 0.0025, 0.6521], ["Zr", 0.3712, 0.1544, 0.7544], ["O", 0.004, 0.9939, 0.9637], ["O", 0.336, 0.1644, 0.6551], ["Tm", 0.3321, 0.4112, 0.9404], ["O", 0.325, 0.3309, 0.8966], ["Zr", 0.4527, 0.2589, 0.8772], ["O", 0.8039, 0.2986, 0.9102], ["Zr", 0.8538, 0.8755, 0.9305], ["O", 0.6555, 0.443, 0.8971], ["O", 0.0009, 0.4825, 0.6535], ["O", 0.6482, 0.6204, 0.7918], ["O", 0.5063, 0.0019, 0.6528], ["O", 0.6629, 0.9676, 0.718], ["Tm", 0.0538, 0.8027, 0.8779], ["O", 0.2543, 0.2533, 0.7682], ["O", 0.1993, 0.7795, 0.8455], ["O", 0.9897, 0.4959, 0.961], ["O", 0.675, 0.3346, 0.9613], ["O", 0.1762, 0.468, 0.9101], ["Zr", 0.5929, 0.1238, 0.8131], ["O", 0.4824, 0.0031, 0.9628], ["Zr", 0.9808, 0.2983, 0.684], ["Zr", 0.6198, 0.1228, 0.9302], ["O", 0.9351, 0.179, 0.7725], ["O", 0.3689, 0.8237, 0.714], ["O", 0.0391, 0.4614, 0.8408], ["O", 0.5222, 0.2043, 0.7154], ["O", 0.4819, 0.4792, 0.653], ["Zr", 0.3415, 0.5109, 0.6826], ["O", 0.3794, 0.6543, 0.8527], ["O", 0.5301, 0.6803, 0.6998], ["O", 0.2227, 0.0369, 0.7205], ["O", 0.9284, 0.9288, 0.7077], ["O", 0.6184, 0.2718, 0.8481], ["Zr", 0.9749, 0.2816, 0.8132], ["O", 0.322, 0.1974, 0.9636], ["O", 0.8438, 0.169, 0.6531], ["O", 0.6589, 0.9074, 0.7778], ["Tm", 0.201, 0.0871, 0.8174], ["Zr", 0.5167, 0.8715, 0.6828], ["Zr", 0.1365, 0.332, 0.7499], ["O", 0.1719, 0.4539, 0.7103], ["Tm", 0.6156, 0.4192, 0.8104], ["O", 0.5651, 0.9831, 0.8953], ["Zr", 0.1657, 0.6389, 0.9328], ["Tm", 0.9723, 0.2633, 0.9305], ["O", 0.5211, 0.511, 0.9637], ["Zr", 0.833, 0.9867, 0.7452], ["Tm", 0.8384, 0.4039, 0.8658]]}, "definitions": "The barrier for holes is the channel's valence edge less the insulator's, and that for electrons is the insulator's conduction edge less the channel's. By our own rule, the glass's valence edge passes over one filled level for every 20 anions, which in oxides usually puts it 0.2 to 0.7 eV under the highest, and with nitrogen can put it further. Its conduction edge passes over up to as many empty levels that are spread over fewer than ten atoms.", "run_times": ["r²SCAN and HSE06 on the channel's crystal in our DFT code (8 atoms): 8 s on 16 vCPUs (Intel Xeon).", "melt, quench and vibrations of the glass with PET-MAD, 6 runs (98 atoms): 2,028 to 2,115 s each on 4 vCPUs (AMD EPYC).", "r²SCAN relaxation of the glass in our DFT code, 6 runs (98 atoms): 185 to 569 s each on 16 vCPUs (AMD EPYC, Intel Xeon).", "levels of the glass in our DFT code, once with HSE06 and twice with dielectric-dependent PBE0, 6 runs (98 atoms): 231 to 616 s each on 16 vCPUs (AMD EPYC, Intel Xeon).", "melt and quench of the insulator on the channel with PET-MAD, 10 runs (278 atoms): 1,113 to 1,383 s each on 16 vCPUs (AMD EPYC, Intel Xeon).", "r²SCAN relaxation of the stack in our DFT code, 10 runs (374 atoms): 397 to 728 s each on 16 vCPUs (Intel Xeon)."]}